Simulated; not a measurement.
{"formula": "MnCo3", "space_group": "Immm", "property": "magnetic moments under pressure", "method": {"name": "r²SCAN, from cells of slightly less and more volume with the shape and atoms relaxed, at 0 K", "program": "dft", "known_error": "In our tests of r²SCAN on three strongly magnetic metals, the net moment's fall with pressure was within 12% of the measured one in two of them, but three times too small in YFe₂, and in 29 crystals whose d ln m/d ln V was 1 or more, another meta-GGA found no magnetic order in half, and typically differed by a factor of two in the rest."}, "notes": ["The remaining notes are on the crystal's structure and ground state.", "r²SCAN can give a metal moments that are too large, or that the real one lacks, and can choose the wrong order."], "values": {"log_moment_slope_with_log_volume": 0.43, "hydrostatic_bulk_modulus_GPa": 180}, "structure": {"cell": {"a": 2.836, "b": 4.03, "c": 8.083}, "sites": [["Mn", "2a", 0, 0, 0], ["Co", "2c", 0.5, 0.5, 0], ["Co", "4j", 0.5, 0, 0.2572]], "relaxed_in": "r²SCAN", "starting_structure": "a calculated one from the Alexandria database"}, "ground_state": {"method": "r²SCAN", "program": "dft", "energy_above_hull_meV_per_atom": 0, "magnetic_order": "ferromagnetic"}, "notes_on_the_results": {"notes": ["With 2% less and more volume (steps of 0.02 in ln V), and the shape and atoms relaxed, in the same magnetic order, the pressure changes by +3.79 and −3.41 GPa, which is a bulk modulus of 180 GPa. Each 1% of volume changes a by 0.35%, b by 0.32% and c by 0.32%.", "The integral of the spin density's size, which is 2.51 μB per atom, changes by −0.85% when squeezed and by +0.86% when stretched, so d ln m/d ln V is 0.43. The net moment changes by −0.062 and +0.064 μB per formula unit."]}, "run_times": {"this_property": ["r²SCAN relaxation in a fixed cell, 8 runs (4 atoms, 5,184 k-points, spin-polarised): from 14 s (2 steps) to 27 s (3 steps) on 16 vCPUs (AMD EPYC), summing to 2.9 min."]}}